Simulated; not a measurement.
{"formula": "Y2SnAs", "space_group": "R-3m", "property": "Bader charges", "method": {"name": "r²SCAN+rVV10, with Bader's analysis of the density", "program": "our DFT code", "known_error": "In our tests on over 100 crystals, our DFT code's and VASP's mean charges of an element differed by 0.01 e in the median, and by about 0.3 e at most, in perchlorates, where our DFT code's match a calculation with all the electrons."}, "notes": ["A Bader charge is not an oxidation state: in a salt it's usually smaller, and in an alloy it also counts how the atoms share the space.", "Our own script averages the atoms' charges, and gives any maximum of the density on a bond between two like atoms of a non-metal or metalloid to those atoms.", "Electrons between the atoms, as in an electride, count as an atom's unless the density has a maximum there.", "The values leave out spin–orbit coupling."], "structure": {"cell": {"a": 4.041, "c": 22.721}, "sites": [["Y", "6c", 0, 0, 0.2397], ["Sn", "3a", 0, 0, 0], ["As", "3b", 0, 0, 0.5]], "relaxed_in": "r²SCAN+rVV10", "starting_structure": "a calculated one from the Alexandria database"}, "values": {"mean_charges_e": {"Y": 1.7, "Sn": -1.51, "As": -1.88}, "mean_basin_volumes_Å3": {"Y": 16.6, "Sn": 40.8, "As": 33.0}}, "ground_state": {"method": "r²SCAN+rVV10", "program": "our DFT code", "energy_above_hull_meV_per_atom": 92, "magnetic_order": "none"}, "run_times": {"this_property": ["Our DFT code, r²SCAN+rVV10 single point with Bader charges (4 atoms, 2,646 k-points): 5 s on 16 vCPUs (AMD EPYC)."]}}